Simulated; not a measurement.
{"formula": "Ba4SrLa3Te8", "space_group": "R-3m", "property": "orbital make-up of the electronic states", "method": {"name": "r²SCAN+rVV10, with Löwdin's projections of the states", "program": "our DFT code", "known_error": "In our tests on 61 crystals, our DFT code and VASP agreed within 0.05 eV on a centre and 1 point on a share nine times in ten, but another choice of orbitals often changes a share by 10 to 60% of itself, and typically moves a centre by 0.1 eV, or by 0.3 for an early metal's d and 0.7 for a metal's p."}, "notes": ["Our DFT code projects the states on free atoms' orbitals, made orthogonal by Löwdin's method, and our own script averages over energy, so counts and shares are approximate.", "A shell's centre is the mean energy of the middle 80% of its filled states, over all its element's atoms, and its marks are the means around their 10% and 90% points. Its count includes its share of the bonds, so a formally empty shell has one too.", "Energies are from the Fermi level, and states are counted down to −12 eV, or −17 for Ba 5p, La 5d, Te 5s and Te 5p. A shell may have gaps between its marks, so its centre is a mean and needn't be a level. Weight in a distant band can pull a mark far out, and the centre too.", "Densities of states are of both spins, and are converged to about 5%, except beside narrow peaks and in dips. Those at the Fermi level are averaged over about 0.1 eV, so beside a steep edge they take in its tail.", "The rest of the states lies in shells that aren't named, such as most elements' outer s, or in no orbital, as between the atoms. Most metals' empty p shells aren't projected on, so their neighbours' counts and shares take in part of that weight.", "The empty d shells of Ba and Sr are projected on for the shares, and not for the counts.", "The d shells of Ba, Sr and La are wide enough to take in part of the neighbours' states, so their weight in the filled states and at the Fermi level can be too high.", "The f shell of La is empty in the free atom, so its count is mixed in from other states, and its weight in the filled states and at the Fermi level depends much on the projection.", "These states are calculated without spin–orbit coupling, which would split Ba 5p and Te 5p."], "structure": {"cell": {"a": 9.461, "c": 23.601}, "sites": [["Ba", "3a", 0, 0, 0], ["Ba", "9e", 0.5, 0, 0], ["Sr", "3b", 0, 0, 0.5], ["La", "9d", 0.5, 0, 0.5], ["Te", "6c", 0, 0, 0.2434], ["Te", "18h", 0.1651, 0.8349, 0.0896]], "relaxed_in": "r²SCAN+rVV10", "starting_structure": "a calculated one from the Alexandria database"}, "values": {"filled_shells": {"Ba 5p": {"electrons_per_atom": 6.0, "centre_eV": -14.65, "lower_mark_eV": -14.8, "upper_mark_eV": -14.0}, "La 5d": {"electrons_per_atom": 2.1, "centre_eV": null, "lower_mark_eV": null, "upper_mark_eV": -0.2}, "La 4f": {"electrons_per_atom": 0.2, "centre_eV": -2.6, "lower_mark_eV": -4.6, "upper_mark_eV": -0.1}, "Te 5s": {"electrons_per_atom": 1.7, "centre_eV": -11.88, "lower_mark_eV": -12.6, "upper_mark_eV": -11.7}, "Te 5p": {"electrons_per_atom": 5.0, "centre_eV": -3.58, "lower_mark_eV": -4.5, "upper_mark_eV": -2.9}}, "states_at_the_fermi_level_per_eV_per_atom": 0.43, "mean_states_per_eV_per_atom_in_ranges_from_the_fermi_level": {"−1.5 to 0 eV": 0.12, "−0.3 to 0 eV": 0.34, "0 to 0.3 eV": 0.47, "0 to 1.5 eV": 2.13}, "shares_at_the_fermi_level_percent": {"La 5d": 46, "Ba 5d": 31, "La 4f": 7, "Te 5p": 6, "Sr 4d": 4, "the rest": 5}, "states_at_the_fermi_level_per_eV_per_atom_of_its_element": {"Ba 5d": 0.52, "Sr 4d": 0.29, "La 5d": 1.05, "La 4f": 0.16, "Te 5s": 0.002, "Te 5p": 0.051}}, "ground_state": {"method": "r²SCAN+rVV10", "program": "our DFT code", "energy_above_hull_meV_per_atom": 28, "magnetic_order": "none"}, "notes_on_the_results": {"notes": ["Part of La 5d lies far down, among the s bands, which pull its lower mark down to −8.8 eV, and can pull its centre too, which comes out at −3.23 eV, so neither is given as a value.", "Within 1.5 eV of the Fermi level the density of states, per eV and atom and averaged over about 0.1 eV, is highest (7.42) at +1.10 eV. It stays above half of that from +0.93 to +1.23 eV. Unaveraged, it is under 0.002, as in a gap or a very light band, from about −2.41 to −0.86 eV."]}, "run_times": {"this_property": ["Our DFT code, r²SCAN+rVV10 single point with density of states, 2 runs (16 atoms, 5×5×5 k-mesh, 9×9×9 k-mesh for the density of states): 2.1 to 2.3 min each on 16 vCPUs (Intel Xeon).", "Of these, the runs added for the analysis of the shells (methods run: r²SCAN+rVV10) used 34 vCPU-minutes.", "Of these, the runs added for the analysis of the Fermi level (methods run: r²SCAN+rVV10) used 37 vCPU-minutes.", "A calculation may also rest on runs that weren't added for it."]}}